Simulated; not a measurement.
{"formula": "PtSe2", "space_group": "R-3m", "property": "Seebeck coefficient against doping and temperature", "of": {"carriers": "holes"}, "method": {"name": "Boltzmann equation at a constant relaxation time, on HSE06's bands with spin–orbit coupling, as our own script fitted them to its levels and r²SCAN's", "program": "The DFT code and BoltzTraP2 26.3.1", "known_error": "In our tests on 16 doped crystals with gaps under 1 eV in r²SCAN, it missed 66 measured coefficients by 20 μV/K in the median, and nine in ten by under 70. Our checks add no k-points between the lines that a note describes, so a value can occasionally be off by several times what they show, above all where many bands cross near an edge, as in a supercell."}, "notes": ["Each mass is that of one parabolic band with as many holes and the same conductivity or Seebeck coefficient. Those are of the holes alone, and count the undoped crystal's own among them.", "The values without an axis are for grains of all orientations side by side.", "While one sign of carrier conducts, the coefficient depends on how the relaxation time changes with energy, and not on its length. The second set of values has scattering in proportion to the density of states, which in doped crystals missed measurements by more, nearly always falling short, and sometimes had the wrong sign.", "The highest power factor is sought among the dopings of 10¹⁷ to 10²¹ per cm³ that give the coefficient the carriers' own sign, and leave the Fermi level within 0.5 eV of the gap.", "Doping only moves the Fermi level in the static crystal's bands, which is crude at 10²¹ per cm³. Phonon drag and polarons are left out, and whether the crystal can be so doped or so heated isn't calculated."], "caution": "Some of these results are doubtful; see the notes after them.", "values": {"net_doping_per_cm3": [1e+18, 1e+19, 1e+20, 1e+21], "seebeck_coefficient_microvolt_per_K": {"300 K": [493, 297, 119, 32], "600 K": [-40, 345, 192, 57], "900 K": [-158, -11, 222, 80]}, "seebeck_coefficient_with_scattering_by_density_of_states_microvolt_per_K": {"300 K": [465, 268, 92, 26], "600 K": [181, 325, 150, 50], "900 K": [68, 164, 187, 65]}, "seebeck_coefficient_by_axis_microvolt_per_K": {"a": {"300 K": [535, 337, 148, 43], "600 K": [-144, 367, 225, 71], "900 K": [-197, -45, 251, 94]}, "c": {"300 K": [474, 277, 99, 2], "600 K": [83, 327, 159, 18], "900 K": [-96, 39, 185, 39]}}, "conductivity_over_relaxation_time_1e18_per_ohm_m_s": {"300 K": [0.043, 0.43, 4.2, 35], "600 K": [0.15, 0.44, 4.1, 34], "900 K": [1.2, 1.2, 4.0, 34]}, "conductivity_over_relaxation_time_by_axis_1e18_per_ohm_m_s": {"a": {"300 K": [0.02, 0.21, 2.6, 39], "600 K": [0.12, 0.29, 3.1, 38], "900 K": [1.1, 1.0, 3.4, 38]}, "c": {"300 K": [0.089, 0.87, 7.4, 28], "600 K": [0.21, 0.72, 6.2, 27], "900 K": [1.4, 1.5, 5.3, 25]}}, "undoped_seebeck_coefficient_microvolt_per_K": {"300 K": -384, "600 K": -225, "900 K": -174}, "undoped_seebeck_coefficient_with_scattering_by_density_of_states_microvolt_per_K": {"300 K": -179, "600 K": 30, "900 K": 55}, "undoped_seebeck_coefficient_by_axis_microvolt_per_K": {"a": {"300 K": -639, "600 K": -318, "900 K": -212}, "c": {"300 K": null, "600 K": -96, "900 K": -112}}, "undoped_conductivity_over_relaxation_time_1e18_per_ohm_m_s": {"300 K": 0.00068, "600 K": 0.16, "900 K": 1.2}, "undoped_conductivity_over_relaxation_time_by_axis_1e18_per_ohm_m_s": {"a": {"300 K": 0.00055, "600 K": 0.14, "900 K": 1.1}, "c": {"300 K": 0.00094, "600 K": 0.2, "900 K": 1.4}}, "undoped_carriers_of_each_sign_per_cm3": {"300 K": 5000000000000000.0, "600 K": 1.3e+18, "900 K": 1.1e+19}, "fermi_level_below_the_valence_band_top_eV": {"300 K": [-0.09, -0.03, 0.06, 0.33], "600 K": [-0.19, -0.11, 0.04, 0.32], "900 K": [-0.19, -0.16, -0.01, 0.32]}, "conductivity_mass_in_electron_masses": {"300 K": [0.65, 0.66, 0.67, 0.8], "600 K": [0.68, 0.68, 0.69, 0.82], "900 K": [0.71, 0.71, 0.72, 0.84]}, "seebeck_mass_in_electron_masses": {"300 K": [1.0, 0.99, 0.97, 1.1], "600 K": [0.97, 0.97, 0.96, 0.97], "900 K": [0.96, 0.96, 0.96, 0.93]}, "highest_power_factor_over_relaxation_time_1e10_W_per_m_K2_s": {"300 K": 6.1, "600 K": 16, "900 K": 27}, "doping_at_that_power_factor_per_cm3": {"300 K": 7e+19, "600 K": 2e+20, "900 K": 4e+20}, "seebeck_coefficient_at_that_power_factor_microvolt_per_K": {"300 K": 140, "600 K": 137, "900 K": 141}, "gap_of_these_bands_eV": 0.46}, "structure": {"cell": {"a": 3.708, "c": 33.216}, "sites": [["Pt", "6c", 0, 0, 0.0804], ["Se", "6c", 0, 0, 0.2132], ["Se", "6c", 0, 0, 0.3745]], "relaxed_in": "r²SCAN+rVV10", "starting_structure": "a calculated one from the Open Quantum Materials Database"}, "ground_state": {"method": "r²SCAN+rVV10", "program": "dft", "energy_above_hull_meV_per_atom": 5, "magnetic_order": "none"}, "notes_on_the_results": {"notes": ["The bands are r²SCAN's, corrected by a fit to HSE06's own levels at 38 k-points. Near the edges the fit misses a point that is left out of it by about 6 meV, on average.", "The bands have a gap of 0.46 eV, against a gap of 0.21 eV in r²SCAN with spin–orbit coupling.", "Within 0.3 eV of their top, the valence bands have maxima at Γ (one valley).", "The sums count the calculated bands' states within 1.2 eV of the band edges, with BoltzTraP2's limit on the Fermi function's argument (fd._FD_XMAX) set to 60. For the second set, our script finds the mean squared velocity at each energy in bins of 0.005 meV, on up to eight randomly shifted k-meshes.", "BoltzTraP2 interpolated the bands from 1,230 k-points that symmetry leaves distinct, and misses further points near the edges by about 1 meV. The crystal's lattice planes lie up to 11.1 Å apart, so each k-point near a band edge was put on a line of 12 across the zone, at right angles to those planes. As a check, the sums were repeated with lines of half as many, and with a Fourier series that is smoother from one line to the next, each time with other random shifts. That changes the given tables of Seebeck coefficients and conductivities by 5% or less, with a coefficient's size taken as at least 86 μV/K and at most 500. Any that it changes by over 5%, or doesn't give, is null, as is an axis's coefficient wherever its conductivity is. So is any mass or power factor that rests on one, or itself changes by over 10%, or whose best doping isn't settled.", "The undoped crystal's own electrons and holes change the coefficient by 10 μV/K or more up to 10¹⁹ per cm³ at 600 K and up to 10²⁰ at 900 K, and the second set's often at heavier doping and lower temperature too. Those values, of which some even have their sign reversed, hang on the gap, and on giving electrons and holes the same relaxation time.", "The undoped values hang on the gap, and the coefficient above all on the assumption that electrons and holes have the same relaxation time. At 600 and 900 K the two sets disagree even in its sign, so the bands alone don't settle it. At 300 K they hold only for a perfect crystal, since a real one's defects can outnumber so few carriers.", "The remaining notes are on the crystal's structure and ground state.", "The crystal lies 5 meV per atom above another structure of this formula, a measured one (COD 1539198) in space group P-3m1.", "In r²SCAN+rVV10, a gap as narrow as this crystal's is often half the real one, or less."]}, "run_times": {"this_property": ["r²SCAN single point, 2 runs (6 atoms): 5 s (100 k-points) and 7 s (432 k-points) on 4 vCPUs (AMD EPYC).", "r²SCAN single point with band energies, 4 runs (6 atoms, 196 k-points): from 6 s (bands at 24 k-points) to 10 s (bands at 111 k-points) on 4 vCPUs (AMD EPYC), summing to 29 s.", "r²SCAN+SOC single point with band energies, 11 runs (6 atoms, 169 k-points): from 11 s (bands at 49 k-points) to 48 s (bands at 145 k-points) on 16 vCPUs, summing to 4.9 min.", "r²SCAN+SOC single point with band energies, 2 runs (6 atoms, 169 k-points): 14 s (bands at 4 k-points) and 19 s (bands at 8 k-points) on 4 vCPUs (AMD EPYC).", "Gaussian-process model of a hybrid's correction to the bands, 3 runs: 1 to 2 s each on 4 vCPUs (AMD EPYC), summing to 4 s.", "HSE06+SOC single point with band energies, 2 runs (6 atoms, 49 k-points, light settings): 60 s (bands at 12 k-points) and 71 s (bands at 18 k-points) on 16 vCPUs (AMD EPYC).", "BoltzTraP2, band interpolation and Boltzmann transport, 3 runs (6 atoms, 7 bands): from 25 s (1,049 irreducible k-points) to 28 s (1,230 irreducible k-points) on 4 vCPUs (AMD EPYC), summing to 81 s.", "BoltzTraP2, band interpolation and search for valleys (6 atoms, 7 bands, 511 irreducible k-points): 6 s on 4 vCPUs (AMD EPYC).", "Together these used 2.1 vCPU-hours."]}}